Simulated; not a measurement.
{"formula": "YScAu2Sn2", "space_group": "Pm", "property": "Bader charges", "method": {"name": "r²SCAN, with Bader's analysis of the density", "program": "our DFT code", "known_error": "In our tests on over 100 crystals, our DFT code's and VASP's mean charges of an element differed by 0.01 e in the median, and by about 0.3 e at most, in perchlorates, where our DFT code's match a calculation with all the electrons."}, "notes": ["Sites are numbered by element in the order of the structure's list, and are given only where an element's atoms differ by 0.05 e or more.", "A Bader charge is not an oxidation state: in a salt it's usually smaller, and in an alloy it also counts how the atoms share the space.", "Our own script averages the atoms' charges, and gives any maximum of the density on a bond between two like atoms of a non-metal or metalloid to those atoms.", "The values leave out spin–orbit coupling.", "The remaining notes are on the crystal's structure and ground state.", "In an intermetallic compound, boride, carbide or silicide of a transition metal, the gap in r²SCAN can be too wide as well as too narrow.", "With spin–orbit coupling a gap in r²SCAN is usually too narrow, so it needn't be nearer the real one than the gap without."], "values": {"mean_charges_e": {"Y": 1.75, "Sc": 1.65, "Au": -1.6, "Sn": -0.1}, "charges_of_unlike_sites_e": {"Sn1": -0.04, "Sn2": -0.09, "Sn3": 0.06, "Sn4": -0.1, "Sn5": -0.2, "Sn6": -0.04, "Sn7": -0.21, "Sn8": -0.16}, "mean_basin_volumes_Å3": {"Y": 16.0, "Sc": 12.2, "Au": 29.2, "Sn": 28.1}}, "structure": {"cell": {"a": 9.316, "b": 4.655, "c": 13.965, "beta": 109.42}, "sites": [["Y", "1a", 0, 0, 0], ["Y", "1a", 0.2497, 0, 0.4976], ["Y", "1a", 0.5022, 0, 0.9997], ["Y", "1b", 0.1238, 0.5, 0.7467], ["Sc", "1a", 0.7481, 0, 0.4965], ["Sc", "1b", 0.376, 0.5, 0.2495], ["Sc", "1b", 0.6262, 0.5, 0.747], ["Sc", "1b", 0.8754, 0.5, 0.2502], ["Au", "1a", 0.1871, 0, 0.8736], ["Au", "1a", 0.4412, 0, 0.3702], ["Au", "1a", 0.6862, 0, 0.8673], ["Au", "1a", 0.9305, 0, 0.3711], ["Au", "1b", 0.0658, 0.5, 0.132], ["Au", "1b", 0.3221, 0.5, 0.6254], ["Au", "1b", 0.5677, 0.5, 0.1312], ["Au", "1b", 0.8043, 0.5, 0.6183], ["Sn", "1a", 0.126, 0, 0.2513], ["Sn", "1a", 0.3791, 0, 0.7483], ["Sn", "1a", 0.6263, 0, 0.2504], ["Sn", "1a", 0.8691, 0, 0.7431], ["Sn", "1b", 0.2525, 0.5, 0.0034], ["Sn", "1b", 0.5018, 0.5, 0.4947], ["Sn", "1b", 0.7509, 0.5, 0.9988], ["Sn", "1b", 0.9946, 0.5, 0.4959]], "relaxed_in": "r²SCAN", "starting_structure": "a calculated one from the Open Quantum Materials Database"}, "ground_state": {"method": "r²SCAN", "program": "our DFT code", "energy_above_hull_meV_per_atom": 10, "magnetic_order": "none"}, "run_times": {"this_property": ["Our DFT code, r²SCAN single point with Bader charges (24 atoms, 80 k-points): 89 s on 16 vCPUs (Intel Xeon)."]}}